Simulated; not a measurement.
{"formula": "CrVF5", "space_group": "C2/c", "property": "relaxed structure and formation energy", "method": {"name": "r²SCAN+U (U = 1 eV on Cr and 1 eV on V)", "program": "dft", "known_error": "On oxides and halides with a U in our tests, it missed measured formation enthalpies by 0.03 eV per atom and volumes by 1% on average. Its competing phases and elements may have used any of our builds. Put on one zero, their energies agreed within 0.13 meV per atom in nine of ten, but about one magnetic run in fifty ended in another state."}, "notes": ["A learned potential took the relaxation's first steps, and DFT finished it. No distortion of lower symmetry was looked for, except any that an order of spins or orbitals brings, so the crystal may be unstable against one.", "The hull is built from a list of measured and predicted phases of these elements, in the same method. Most of those were relaxed by a learned potential and then loosely by DFT, which in a few left the potential's cell as it was.", "The energies of the metals with a U, and of O₂, F₂ and Cl₂, each have a shift that is fitted to measured formation enthalpies.", "In our tests on fluorides of Cr and Co, the method favoured the metal's higher valence by about 0.2 eV per metal atom, which bears on the energy above the hull.", "A label such as F1 counts that element's sites, in the structure's order.", "The formation energy is relative to Cr's fitted energy, V's fitted energy and F₂'s fitted energy.", "Its gap is called direct or indirect in the zone of the magnetic cell, which is twice as large as the crystal's primitive cell and folds its bands.", "In our tests on five chlorides and bromides, the gap in r²SCAN with a U was up to 1.5 eV too narrow. We have tested no fluoride, whose gap may be several eV too narrow.", "r²SCAN+U can choose the wrong magnetic order, or give one to a crystal that really has none."], "caution": "Some of these results are doubtful; see the notes after them.", "structure": {"cell": {"a": 8.603, "b": 6.305, "c": 7.544, "beta": 116.8}, "sites": [["Cr", "4e", 0, 0.4599, 0.25], ["V", "4a", 0, 0, 0], ["F", "4e", 0, 0.1135, 0.25], ["F", "8f", 0.0255, 0.2925, 0.9555], ["F", "8f", 0.2466, 0.0388, 0.6367]], "relaxed_in": "r²SCAN+U (U = 1 eV on Cr and 1 eV on V)", "before_relaxation": {"source": "a calculated one from the Alexandria database", "space_group": "C2/c", "cell": {"a": 8.762, "b": 6.427, "c": 7.692, "beta": 116.38}, "sites": [["Cr", "4e", 0, 0.4622, 0.25], ["V", "4a", 0, 0, 0], ["F", "4e", 0, 0.1095, 0.25], ["F", "8f", 0.0203, 0.2947, 0.9579], ["F", "8f", 0.2462, 0.0335, 0.6334]]}}, "values": {"formation_energy_eV_per_atom": -2.957, "energy_above_hull_meV_per_atom": 68, "band_gap_eV": 0.65, "gap_is_direct": true, "least_direct_gap_eV": 0.65, "density_g_per_cm3": 3.6, "volume_Å3_per_atom": 13.05, "magnetic_order": "antiferromagnetic", "kind_of_order_is_decided_in_this_method": true, "net_moment_μB_per_formula_unit": 0.0, "dimensions_of_bonding": 3, "is_polar": false, "nearest_neighbours_Å": {"V–F": 1.91, "Cr–F": 1.95}, "neighbours": {"Cr": "7 F (5 at 1.95 to 2.18 and 2 at 2.56 Å) [distorted CrF₇ pentagonal bipyramid]", "V": "6 F (4 at 1.91 and 2 at 2.02 Å) [VF₆ octahedron, angles 83 to 97°]", "F1": "2 V at 2.02 Å and 1 Cr at 2.18 Å", "F2": "1 V at 1.91 Å and 2 Cr at 2.14 and 2.56 Å", "F3": "1 V at 1.91 Å and 1 Cr at 1.95 Å (V–F–Cr 171°)"}, "shortest_distances_of_other_pairs_Å": {"Cr–V": 3.46, "V–V": 3.77, "Cr–Cr": 3.81}, "lowest_mixture_of_other_formulas": [{"formula": "CrF3", "space_group": "R-3c", "share_of_atoms": 0.571, "formation_energy_eV_per_atom": -3.044, "structure_is_from": "the Materials Project"}, {"formula": "VF2", "space_group": "P4_2/mnm", "share_of_atoms": 0.429, "formation_energy_eV_per_atom": -2.998, "structure_is_from": "the Materials Project"}], "energy_above_that_mixture_meV_per_atom": 68}, "measured": ["Measured: saturation moment per atom 0.123 μB."], "notes_on_the_results": {"notes": ["Through its 7 F, Cr shares edges with 2 Cr and 2 V, and corners with 4 V. Through its 6 F, V shares edges with 2 Cr, and corners with 4 Cr and 2 V (V–F–V 138°).", "Another structure of this formula, one built by analogy in space group C2/c too but with its atoms arranged differently, lies 12 meV per atom below the crystal. That structure has a formation energy of −2.969 eV per atom and 12.9 Å³ per atom, and is listed with 14 atoms in its primitive cell. On its own mesh of k-points, that structure's gap is 0.9 eV in r²SCAN+U (a full calculation may find another magnetic order, and a gap that differs by about 1 eV).", "Occupations of the d shells' natural orbitals, out of 1 for each spin, with U = 1 eV on Cr and 1 eV on V: Cr, majority 0.98 × 3, 0.97, 0.15 and minority 0.11, 0.05, 0.04 × 3; V, majority 0.99 × 2, 0.24, 0.16, 0.14 and minority 0.18, 0.15, 0.10, 0.07, 0.06.", "The electrons with a U may settle in several states, and this is the lowest that a search found in this cell."]}, "run_times": {"relaxation_and_ground_state": ["The learned potential PET-OMat, first guess at the structure, which DFT may not use (14 atoms): 14 s on 4 vCPUs (AMD EPYC).", "r²SCAN+U single point, 7 runs (spin-polarised): from 12 s (28 atoms, 16 k-points, light settings) to 29 s (14 atoms, 100 k-points, light settings) on 4 vCPUs (AMD EPYC), summing to 2.2 min.", "r²SCAN+U single point, 13 runs (spin-polarised): from 8 s (28 atoms, 60 k-points, light settings) to 41 s (28 atoms, 120 k-points) on 16 vCPUs, summing to 3.6 min.", "r²SCAN+U search for the lowest filling of the orbitals, 2 runs (spin-polarised, light settings): 28 s (28 atoms, 8 k-points) and 2.5 min (14 atoms, 16 k-points) on 4 vCPUs (AMD EPYC).", "r²SCAN+U relaxation, 2 runs (spin-polarised): 24 s (14 atoms, 100 k-points, 8 steps) and 50 s (28 atoms, 120 k-points, 5 steps) on 16 vCPUs (AMD EPYC).", "r²SCAN+U single point with band energies, 2 runs (28 atoms, 120 k-points, spin-polarised): 30 s (bands at 51 k-points) and 45 s (bands at 129 k-points) on 16 vCPUs (AMD EPYC).", "Together these used 2.0 vCPU-hours."]}}